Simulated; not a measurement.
{"formula": "Sc2AlVO6", "space_group": "R3", "property": "band gap and magnetic moments under pressure", "method": {"name": "r²SCAN+U (U = 1 eV on V), from cells of slightly less and more volume with the shape and atoms relaxed, at 0 K", "program": "dft", "known_error": "In our tests of r²SCAN on nine mostly stiff crystals without moments, the gap's dE/d ln V was on average 1.0 eV from the measured one and its dE/dP 7 meV per GPa, though a soft crystal's error per GPa can be many times that, and those tests say nothing of a magnet's slopes."}, "notes": ["The remaining notes are on the crystal's structure and ground state.", "In our tests on oxides, the gap in r²SCAN with a U missed measured ones by 0.5 eV on average, and was about as often too wide as too narrow.", "r²SCAN+U can choose the wrong magnetic order, or give one to a crystal that really has none."], "caution": "Some of these results are doubtful; see the notes after them.", "structure": {"cell": {"a": 5.133, "c": 13.593}, "sites": [["Sc", "3a", 0, 0, 0], ["Sc", "3a", 0, 0, 0.499], ["Al", "3a", 0, 0, 0.2116], ["V", "3a", 0, 0, 0.7123], ["O", "9b", 0.048, 0.3415, 0.2792], ["O", "9b", 0.0566, 0.695, 0.7834]], "relaxed_in": "r²SCAN+U (U = 1 eV on V)", "starting_structure": "a calculated one from the Alexandria database"}, "values": {"gap_slope_with_pressure_meV_per_GPa": null, "gap_slope_with_log_volume_eV": null, "least_direct_gap_slope_with_log_volume_eV": null, "log_moment_slope_with_log_volume": null, "hydrostatic_bulk_modulus_GPa": null}, "ground_state": {"method": "r²SCAN+U", "program": "dft", "energy_above_hull_meV_per_atom": 51, "band_gap_eV": 1.53, "magnetic_order": "antiferromagnetic"}, "notes_on_the_results": {"notes": ["Under pressure the cell has a strain that costs next to nothing, so no slope is given.", "Its elastic constants didn't settle whether the structure is mechanically stable, and these results are for it with its symmetry kept."]}, "run_times": {"this_property": ["r²SCAN+U relaxation in a fixed cell, 7 runs (20 atoms, 192 k-points, spin-polarised): from 61 s (3 steps) to 4.2 min (12 steps) on 16 vCPUs (AMD EPYC), summing to 17 min."]}}